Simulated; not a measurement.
{"series": "the reactions of one O vacancy (at O248, a vacancy of O) in a stack of amorphous Al₂O₃ on amorphous InGaZn₄O₇, by the reagent", "what_changes": "the reagent", "about": "These values are gathered from the members' own records, and the series may have further members that aren't given here. A pair of members is compared in the methods that have both. The methods disagree on it if two put it in opposite orders, each by more than any stated margin, and it's otherwise too close to tell if one is within that margin. Signs are counted likewise. A percentage is null where the mean size is within the margin. Agreement between methods doesn't show that they're right.", "quantities": [{"quantity": "the barrier from the start, in eV", "methods_and_checks": ["Plane-wave PAW DFT, with waves that fade out about a cutoff of 510 eV and end at 561, the one k-point (¼, ¼, ¼) and 0.01 eV of Gaussian smearing. A learned potential proposed each route, and r²SCAN and HSE06 each relaxed its ends and its elastic band, unless a member's note says otherwise. The other hybrids are single points on HSE06's path, and the other functionals on r²SCAN's. Each member has its own lowest route, so the partner atoms can differ, as well as what the series changes. A route has a start and an end. Each is this route's own local minimum, with the reactants or the products side by side, and their lowest form can lie well under it. Against 10 measured activation energies of H₂'s reaction with dangling bonds and of the H's loss, with zero-point terms, HSE06 was 0.35 eV off on average (16% of their size). That missed our marks, but beat predicting no change between like cases. The others' mean misses were: HISS 0.36 eV (17%), r²SCAN 0.39 eV (18%). At the Si and Ge of a channel, its barriers counted from H₂ in the gas were on average 0.33 eV too low (21%), and its energies to free an H atom 0.48 eV too high (18%). Some of the measured barriers count from H₂ dissolved in the oxide, which could move that first error by 0.1 eV (6%) either way. Those are all in Si, SiGe, SiC or SiO₂, and no other material's, passivant's or step's energy was checked."], "members": [{"member": "H that leaves", "note": "The step is H in the O vacancy → the vacancy + H on a nearby anion, in a cell of charge +1.", "HSE06": 1.77, "HISS": 1.99, "r²SCAN": 1.7}, {"member": "a proton that strips its H", "note": "The step is H in the O vacancy + H on a nearby anion → the vacancy + H₂, in a cell of charge +2. The two paths differ in whether Zn64–O90 changes, so some of the functionals' spread may come from that.", "HISS": 1.0}]}, {"quantity": "the reverse barrier, in eV", "methods_and_checks": ["Plane-wave PAW DFT, with waves that fade out about a cutoff of 510 eV and end at 561, the one k-point (¼, ¼, ¼) and 0.01 eV of Gaussian smearing. A learned potential proposed each route, and r²SCAN and HSE06 each relaxed its ends and its elastic band, unless a member's note says otherwise. The other hybrids are single points on HSE06's path, and the other functionals on r²SCAN's. Each member has its own lowest route, so the partner atoms can differ, as well as what the series changes. A route has a start and an end. Each is this route's own local minimum, with the reactants or the products side by side, and their lowest form can lie well under it. Against 10 measured activation energies of H₂'s reaction with dangling bonds and of the H's loss, with zero-point terms, HSE06 was 0.35 eV off on average (16% of their size). That missed our marks, but beat predicting no change between like cases. The others' mean misses were: HISS 0.36 eV (17%), r²SCAN 0.39 eV (18%). At the Si and Ge of a channel, its barriers counted from H₂ in the gas were on average 0.33 eV too low (21%), and its energies to free an H atom 0.48 eV too high (18%). Some of the measured barriers count from H₂ dissolved in the oxide, which could move that first error by 0.1 eV (6%) either way. Those are all in Si, SiGe, SiC or SiO₂, and no other material's, passivant's or step's energy was checked."], "members": [{"member": "H that leaves", "note": "The step is H in the O vacancy → the vacancy + H on a nearby anion, in a cell of charge +1.", "HSE06": 1.57, "HISS": 1.69, "r²SCAN": 1.45}, {"member": "a proton that strips its H", "note": "The step is H in the O vacancy + H on a nearby anion → the vacancy + H₂, in a cell of charge +2. The two paths differ in whether Zn64–O90 changes, so some of the functionals' spread may come from that.", "HSE06": 0.6, "HISS": 0.66, "r²SCAN": 0.56}], "agreement": {"margin": 0.05, "all methods": {"on_each_member's_sign": {"agree": 2, "disagree": 0}, "on_each_pair's_order": {"agree": 1, "disagree": 0}}, "HISS against HSE06": {"on_each_member's_sign": {"agree": 2, "disagree": 0}, "on_each_pair's_order": {"agree": 1, "disagree": 0}, "mean_difference": 0.09, "mean_absolute_difference_as_percent_of_the_mean_size": 8.3, "mean_absolute_difference_in_changes_between_members_as_percent_of_their_mean_size": 6.2}, "r²SCAN against HSE06": {"on_each_member's_sign": {"agree": 2, "disagree": 0}, "on_each_pair's_order": {"agree": 1, "disagree": 0}, "mean_difference": -0.08, "mean_absolute_difference_as_percent_of_the_mean_size": 7.4, "mean_absolute_difference_in_changes_between_members_as_percent_of_their_mean_size": 8.2}}}, {"quantity": "the reaction energy, in eV", "methods_and_checks": ["Plane-wave PAW DFT, with waves that fade out about a cutoff of 510 eV and end at 561, the one k-point (¼, ¼, ¼) and 0.01 eV of Gaussian smearing. A learned potential proposed each route, and r²SCAN and HSE06 each relaxed its ends and its elastic band, unless a member's note says otherwise. The other hybrids are single points on HSE06's path, and the other functionals on r²SCAN's. Each member has its own lowest route, so the partner atoms can differ, as well as what the series changes. A route has a start and an end. Each is this route's own local minimum, with the reactants or the products side by side, and their lowest form can lie well under it. Against 10 measured activation energies of H₂'s reaction with dangling bonds and of the H's loss, with zero-point terms, HSE06 was 0.35 eV off on average (16% of their size). That missed our marks, but beat predicting no change between like cases. The others' mean misses were: HISS 0.36 eV (17%), r²SCAN 0.39 eV (18%). At the Si and Ge of a channel, its barriers counted from H₂ in the gas were on average 0.33 eV too low (21%), and its energies to free an H atom 0.48 eV too high (18%). Some of the measured barriers count from H₂ dissolved in the oxide, which could move that first error by 0.1 eV (6%) either way. Those are all in Si, SiGe, SiC or SiO₂, and no other material's, passivant's or step's energy was checked."], "members": [{"member": "H that leaves", "note": "The step is H in the O vacancy → the vacancy + H on a nearby anion, in a cell of charge +1.", "HSE06": 0.2, "HISS": 0.3, "r²SCAN": 0.25}, {"member": "a proton that strips its H", "note": "The step is H in the O vacancy + H on a nearby anion → the vacancy + H₂, in a cell of charge +2. The two paths differ in whether Zn64–O90 changes, so some of the functionals' spread may come from that."}]}]}